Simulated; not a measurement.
{"formula": "SmMnSi", "space_group": "P4/nmm", "property": "surface energy and work function", "of": {"face": "(1 0 3)", "termination": "Si, with Sm at 0.21 Å, Mn at 1.34 Å and Si at 2.09 Å beneath it as cut"}, "method": {"name": "r²SCAN on a slab", "program": "our DFT code", "known_error": "In our r²SCAN tests on four faces of Fe and Ni, work functions were 0.25 to 1.0 eV too low, and Fe's mean surface energy matched measurement; other magnets' are untested."}, "notes": ["The slab was started in the crystal's magnetic order, and no other was tried at the face.", "The surface stress is rough: in our test on one face of a metal, it went from 0.8 to 1.9 N/m with the mesh and the thickness.", "The moments are sizes, for each element's outermost atoms, however deep those lie. Each is within a sphere whose radius is about 0.4 of its atom's shortest bond, so a change in that bond at the face changes the value by that alone.", "The cut isn't flat, but goes round some atoms.", "The slab is bare and stoichiometric. A learned potential (PET-OMat) chose its cut and starting positions, from which r²SCAN relaxed it, with its middle held. A reconstruction may have been missed, and no other thickness was tried.", "The remaining notes are on the crystal's structure and ground state.", "Sm is calculated as trivalent, with its 4f electrons held in the core, so their moment and levels are left out. Its PAW file is pslibrary's, regenerated with an added f projector that was set by agreement with VASP.", "r²SCAN can give a metal moments that are too large, or that the real one lacks, and can choose the wrong order.", "r²SCAN's large moments on Mn made several metals' volumes over 5% too large in our tests."], "values": {"surface_energy_J_per_m2": 1.47, "work_function_eV": 3.33, "tensile_surface_stress_averaged_over_directions_N_per_m": 1.1, "outer_atoms_move_out_from_slab_middle_A": {"Si": -0.19}, "moment_within_spheres_of_topmost_atoms_μB": {"Mn": 3.66}, "their_moment_within_spheres_in_the_crystal_μB": {"Mn": 3.69}}, "structure": {"origin_choice": 2, "cell": {"a": 4.083, "c": 7.294}, "sites": [["Sm", "2c", 0.25, 0.25, 0.347], ["Mn", "2a", 0.75, 0.25, 0], ["Si", "2c", 0.25, 0.25, 0.7863]], "relaxed_in": "r²SCAN", "starting_structure": "a calculated one from the Materials Project", "slab": {"atoms": 30, "thickness_A": 10.4, "surface_cell": {"a": 4.08, "b": 14.26, "gamma": 90.0}}}, "ground_state": {"method": "r²SCAN", "program": "our DFT code", "energy_above_hull_meV_per_atom": 0, "magnetic_order_without_4f_moments": "antiferromagnetic"}, "notes_on_the_results": {"notes": ["The cut breaks 17.2 Sm–Si (3.05 to 3.20 Å), 17.2 Sm–Sm (3.65 Å), 3.4 Mn–Mn (2.89 Å), 3.4 Mn–Si (2.57 Å) and 3.4 Sm–Mn (3.25 Å) bonds per nm², for the two new faces together."]}, "run_times": {"this_property": ["The learned potential PET-OMat, first guess at the structure, which DFT may not use (6 atoms): 12 s on 4 vCPUs (AMD EPYC).", "The learned potential PET-OMat, screening and relaxations of candidate slabs, 2 runs (at most 96 atoms): 34 s (1 face) and 96 s (12 faces) on 16 vCPUs (AMD EPYC).", "Our DFT code, r²SCAN relaxation in a fixed cell, 2 runs (spin-polarised, cell with vacuum): 15 s (12 atoms, 81 k-points, 5 steps) and 3.0 min (30 atoms, 27 k-points, 6 steps) on 16 vCPUs (AMD EPYC).", "Our DFT code, r²SCAN single point, 4 runs (spin-polarised): from 21 s (6 atoms, 1,764 k-points) to 4.7 min (30 atoms, 56 k-points, cell with vacuum) on 16 vCPUs (AMD EPYC), summing to 6.3 min.", "Together these used 3.1 vCPU-hours.", "These runs were for 2 cuts of its faces together."]}}